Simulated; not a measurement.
{"formula": "Rb2TlRhBr6", "space_group": "Fm-3m", "property": "spin–orbit splittings at the band edges", "method": {"name": "r²SCAN with spin–orbit coupling", "program": "dft", "known_error": "In our tests on 11 semiconductors with no atom heavier than tellurium, r²SCAN's split-off energies were typically 5% under the measured ones (in Carrier and Wei, arXiv:cond-mat/0403409), while its gaps are usually too narrow, and its spin splittings have had only one test against measurement (Sakano et al., arXiv:1205.3005)."}, "notes": ["The bands, and so the gap, were made self-consistent with spin–orbit coupling, with no atom moved.", "The crystal has an inversion, which with time reversal keeps every level twofold, so no band's spins are split.", "The remaining notes are on the crystal's structure and ground state.", "In our tests on compounds of Rh, Ir, Pd, Pt or Au with oxygen or a halogen, the gap in r²SCAN+rVV10 was typically 30 to 50% narrower than HSE06's, which may itself be too wide.", "With spin–orbit coupling a gap in r²SCAN+rVV10 is usually too narrow, so it needn't be nearer the real one than the gap without."], "values": {"r²SCAN_gap_without_the_coupling_eV": 1.51, "r²SCAN_gap_with_the_coupling_eV": 1.35, "valence_top_at": "L", "conduction_bottom_at": "L", "valence_spin_splitting_meV": 0, "valence_spin_splitting_coefficient_α_eV_Å": 0, "conduction_spin_splitting_meV": 0, "conduction_spin_splitting_coefficient_α_eV_Å": 0}, "structure": {"cell": {"a": 10.977}, "sites": [["Rb", "8c", 0.25, 0.25, 0.25], ["Tl", "4a", 0, 0, 0], ["Rh", "4b", 0.5, 0.5, 0.5], ["Br", "24e", 0.2731, 0, 0]], "relaxed_in": "r²SCAN+rVV10", "starting_structure": "a calculated one from the Alexandria database"}, "ground_state": {"method": "r²SCAN+rVV10", "program": "dft", "energy_above_hull_meV_per_atom": 41, "magnetic_order": "none"}, "notes_on_the_results": {"notes": ["Without the coupling, neither edge is a threefold level that lies clear of the other bands, so no split-off energy is given."]}, "run_times": {"this_property": ["r²SCAN single point, 2 runs (10 atoms): 7 s (3×3×3 k-mesh) and 9 s (5×5×5 k-mesh) on 4 vCPUs (Intel Xeon).", "r²SCAN single point with band energies, 2 runs (10 atoms, 3×3×3 k-mesh): 7 s (bands at 14 k-points) and 10 s (bands at 22 k-points) on 4 vCPUs (Intel Xeon).", "r²SCAN+SOC single point with band energies (10 atoms, 3×3×3 k-mesh, with a search for the band edges over many further k-points): 7 s on 16 vCPUs (Intel Xeon).", "Together these used 4.1 vCPU-minutes."]}}